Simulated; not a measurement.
{"formula": "Ca2VO3", "space_group": "Immm", "property": "altermagnetism and spin splitting", "method": {"name": "r²SCAN+U (U = 1 eV on V)", "program": "dft", "known_error": "Its classing of a given order agreed with a second analysis for all 137 antiferromagnets in our tests, so it is as sure as the calculated order and structure."}, "notes": ["The remaining notes are on the crystal's structure and ground state.", "In our tests on oxides, the gap in r²SCAN with a U missed measured ones by 0.5 eV on average, and was about as often too wide as too narrow.", "r²SCAN+U can choose the wrong magnetic order, or give one to a crystal that really has none."], "caution": "The crystal's structure or ground state is in some doubt; see the notes after the results.", "values": {"is_altermagnet": false, "largest_spin_moment_within_a_sphere_μB": 2.25}, "structure": {"cell": {"a": 3.27, "b": 4.639, "c": 9.769}, "sites": [["Ca", "4i", 0, 0, 0.3341], ["V", "2a", 0, 0, 0], ["O", "2d", 0.5, 0, 0.5], ["O", "4j", 0.5, 0, 0.1542]], "relaxed_in": "r²SCAN+U (U = 1 eV on V)", "starting_structure": "a calculated one from the Alexandria database"}, "ground_state": {"method": "r²SCAN+U", "program": "dft", "energy_above_hull_meV_per_atom": 42, "magnetic_order": "antiferromagnetic"}, "notes_on_the_results": {"notes": ["In the calculated order, spins are opposed in all of the V–V pairs at 3.27 Å and in all at 4.64 Å. The real crystal's pattern can be another.", "It isn't an altermagnet, since a translation takes one spin's atoms to the other's, which makes the two spins' bands the same at every k-point. None of the orders that were searched is one.", "The remaining notes are on the crystal's structure and ground state.", "The lowest calculated mixture of competing phases rests on the fitted energy of V, with which that metal's compounds are usually off by 0.1 eV for each of its atoms, and seldom by over 0.3. Alloys and other metal-rich compounds of V are left out in r²SCAN+U, and one of them might lower the mixture."]}}